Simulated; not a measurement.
{"formula": "K2TeF7", "space_group": "C2/c", "property": "effective masses", "method": {"name": "r²SCAN without spin–orbit coupling or phonons, as the bare bands' conductivity masses, averaged over each edge's carriers at 300 K", "program": "The DFT code and BoltzTraP2 26.3.1"}, "notes": ["A carrier's mass is the harmonic mean over directions.", "The distance to the next band is the least at one k-point, among the states within 0.1 eV of the edge.", "The moments are held in their order, which a real crystal may have lost at 300 K. Another order, even of nearly the same energy, can halve or double a heavy mass.", "Values are capped at 50 mₑ. A heavier mass is only rough, and the interpolation's noise can make it far too light.", "Coordinates of k are in the reciprocal axes of the conventional cell.", "The remaining notes are on the crystal's structure and ground state.", "r²SCAN can choose the wrong magnetic order, or give one to a crystal that really has none."], "caution": "Some of these results are doubtful; see the notes after them.", "values": {"electron_mass_mₑ": 16, "electron_masses_by_direction_mₑ": {"along b": 7.4, "at 19° from the normal to the bc plane": 24, "at 19° from c": "over 50"}, "electron_density_of_states_mass_mₑ": 9.9, "effective_density_of_conduction_states_at_300_K_per_cm3": 7.8e+20, "conduction_bottom_at": "zone-boundary point k = (0, 0, 0.5)", "distance_to_the_next_conduction_band_of_its_spin_eV": 4.35, "hole_mass_mₑ": 13, "hole_masses_by_direction_mₑ": {"along b": 6.0, "at 2° from a": 23, "at 2° from the normal to the ab plane": "over 50"}, "hole_density_of_states_mass_mₑ": 17, "effective_density_of_valence_states_at_300_K_per_cm3": 1.8e+21, "valence_top_at": "near k = (0.89, 0.47, −0.5)", "distance_to_the_next_valence_band_of_its_spin_eV": 2.5}, "structure": {"cell": {"a": 13.642, "b": 6.798, "c": 9.143, "beta": 129.04}, "sites": [["K", "8f", 0.1825, 0.0553, 0.2716], ["Te", "4e", 0, 0.59, 0.25], ["F", "4e", 0, 0.8856, 0.25], ["F", "8f", 0.0837, 0.3496, 0.0186], ["F", "8f", 0.1157, 0.345, 0.3888], ["F", "8f", 0.1588, 0.3399, 0.7924]], "relaxed_in": "r²SCAN", "starting_structure": "a calculated one from the Alexandria database"}, "ground_state": {"method": "r²SCAN", "program": "dft", "energy_above_hull_meV_per_atom": 69, "magnetic_order": "antiferromagnetic"}, "notes_on_the_results": {"notes": ["Electrons, whose edge lies at the zone-boundary point k = (0, 0, 0.5): 7.43 mₑ along b, 23.6 at 19° from the normal to the bc plane and 120 at 19° from c, with a harmonic mean of 16.2. Their density-of-states mass, with all bands and valleys, is 9.91 mₑ. At the edge's own wavevector, the next band of its spin lies 4.61 eV higher. Among the states within 0.1 eV of the edge, that vertical distance falls to about 4.35 eV.", "Holes, whose edge lies at a point near k = (0.89, 0.47, −0.5): 6.00 mₑ along b, 23.4 at 2° from a and 52 at 2° from the normal to the ab plane, with a harmonic mean of 13.1. Their density-of-states mass, with all bands and valleys, is 17.0 mₑ. At the edge's own wavevector, the next band of its spin lies 2.61 eV lower. Among the states within 0.1 eV of the edge, that vertical distance falls to about 2.50 eV.", "HSE06 puts the conduction bottom at Γ, so the electrons' masses may differ from these.", "The gap of these bands, 0.66 eV, is well under HSE06's, 1.60, so their edges may be other states than the real ones, or have other shapes.", "The remaining notes are on the crystal's structure and ground state.", "Where a spin is spread over several atoms, as here, the gap in r²SCAN was typically about half of HSE06's in our tests.", "By the formula's charges, its Te has a partly filled s shell, so in the real crystal those ions may split into two valences, and have no moments. In our tests the lowest forms of BaBiO₃, SrBiO₃ and BiO₂ had two Bi sites and no moments."], "on_the_method": {"known_error": "We have no test on magnets or on bands as narrow as its electrons' and holes', whose masses depend strongly on the functional, and whose real carriers often hop as small polarons."}}, "run_times": {"this_property": ["r²SCAN single point with band energies, 5 runs (20 atoms, 135 k-points, spin-polarised): from 47 s (bands at 50 k-points) to 4.1 min (bands at 320 k-points) on 16 vCPUs, summing to 11 min.", "BoltzTraP2, band interpolation and Boltzmann transport (20 atoms, 4 bands, 300 irreducible k-points): 3 s on 4 vCPUs (AMD EPYC).", "Together these used 3.0 vCPU-hours."]}}